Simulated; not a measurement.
{"formula": "La3ZnAlS7", "space_group": "P6_3", "property": "surface energy and band edges", "of": {"face": "(1 0 -1 0)", "termination": "half a plane of Zn, with S at 0.82 Å beneath it as cut"}, "method": {"name": "r²SCAN on a slab, with HSE06 for the band edges that are marked so", "program": "dft", "known_error": "In our tests on ten faces, ionisation energies were on average 0.4 eV off in HSE06 and 0.8 in r²SCAN, and up to 1.1 and 1.7 too low (MgO), and seven faces' affinities 0.3 and 0.4 eV off on average, and up to 0.9 and 1.2; the surface energy is untested."}, "notes": ["The band edges are the crystal's own, and leave out the face's states in the gap.", "The cut leaves half of one plane on each side, and a face that ends in a whole plane can have very different values.", "The cut breaks 9.5 La–S (2.97 to 3.06 Å) and 3.2 Zn–S (2.24 Å) bonds per nm², for the two new faces together.", "The slab is bare and stoichiometric. A learned potential (PET-OMat) chose its cut and starting positions, from which r²SCAN relaxed it, with its middle held. A reconstruction may have been missed.", "The remaining notes are on the crystal's structure and ground state.", "The gap in r²SCAN is typically 20 to 30% too narrow, by our tests."], "caution": "Some of these results are doubtful; see the notes after them.", "values": {"surface_energy_J_per_m2": 0.63, "ionisation_energy_eV": 5.79, "electron_affinity_eV": 3.07, "ionisation_energy_hse06_eV": 6.11, "electron_affinity_hse06_eV": 2.8, "gap_at_face_eV": 2.53, "filled_surface_states_above_valence_top_eV": 0.19, "tensile_surface_stress_averaged_over_directions_N_per_m": 0.2, "outer_atoms_move_out_from_slab_middle_A": {"Zn": -0.69}}, "structure": {"cell": {"a": 10.277, "c": 6.118}, "sites": [["La", "6c", 0.1377, 0.3752, 0], ["Zn", "2a", 0, 0, 0.0635], ["Al", "2b", "1/3", "2/3", 0.4189], ["S", "2b", "1/3", "2/3", 0.7827], ["S", "6c", 0.0927, 0.2486, 0.5334], ["S", "6c", 0.1037, 0.5831, 0.2723]], "relaxed_in": "r²SCAN", "starting_structure": "a calculated one from the Materials Project", "slab": {"atoms": 72, "thickness_A": 26.7, "surface_cell": {"a": 6.12, "b": 10.28, "gamma": 90.0}}}, "ground_state": {"method": "r²SCAN", "program": "dft", "energy_above_hull_meV_per_atom": 7, "magnetic_order": "none"}, "notes_on_the_results": {"notes": ["Relaxing forms new Zn–S bonds of 2.32 Å in place of severed ones.", "It moves Zn atoms by up to 1.3 Å, so the values are of a face that has rearranged, and may no longer end as it was cut.", "The remaining notes are on the crystal's structure and ground state.", "The crystal's relaxation moved far from the starting structure."]}, "run_times": {"this_property": ["The learned potential PET-OMat, first guess at the structure, which DFT may not use (24 atoms): 9 s on 4 vCPUs (Intel Xeon).", "The learned potential PET-OMat, screening and relaxations of candidate slabs, 4 runs (at most 128 atoms): from 87 s (1 face) to 9.4 min (13 faces) on 16 vCPUs, summing to 15 min.", "r²SCAN single point, 11 runs: from 12 s (48 atoms, 4 k-points, cell with vacuum) to 8.2 min (120 atoms, 25 k-points, cell with vacuum) on 16 vCPUs (AMD EPYC), summing to 16 min.", "r²SCAN single point, 2 runs: 41 s (48 atoms, 2 k-points, cell with vacuum) and 44 s (24 atoms, 40 k-points) on 4 vCPUs (AMD EPYC).", "r²SCAN single point, 4 runs: from 20 s (24 atoms, 16 k-points) to 3.7 min (48 atoms, 8 k-points, cell with vacuum) on 4 vCPUs, summing to 5.0 min.", "r²SCAN relaxation in a fixed cell (48 atoms, 6 k-points, cell with vacuum, 5 steps): 29 s on 16 vCPUs (AMD EPYC).", "r²SCAN relaxation in a fixed cell, 5 runs (cell with vacuum): from 25 s (48 atoms, 3 k-points, 5 steps) to 46 s (72 atoms, 6 k-points, 6 steps) on 16 vCPUs (AMD EPYC), summing to 2.7 min.", "r²SCAN single point with band energies, 3 runs (72 atoms, cell with vacuum): from 48 s (4 k-points, bands at 6 k-points) to 2.6 min (8 k-points, bands at 14 k-points) on 16 vCPUs (AMD EPYC), summing to 5.4 min.", "r²SCAN single point with band energies, 2 runs (24 atoms, bands at 1 k-point): 16 s (16 k-points) and 27 s (36 k-points) on 4 vCPUs (AMD EPYC).", "HSE06 single point with band energies (24 atoms, 36 k-points, bands at 4 k-points): 46 s on 32 vCPUs (AMD EPYC).", "HSE06 single point, 3 runs (48 atoms, cell with vacuum): from 58 s (2 k-points) to 73 s (4 k-points) on 16 vCPUs (AMD EPYC), summing to 3.3 min.", "Together these used 12 vCPU-hours.", "These runs were for 4 cuts of its faces together."]}}